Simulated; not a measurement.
{"formula": "CrSi", "space_group": "P2_13", "property": "relaxed structure and ground state", "method": {"name": "LAK", "program": "VASP 6.6.1", "in_general": "The crystal is relaxed with density functional theory in VASP, a plane-wave PAW code, using LAK, a meta-GGA functional, with spin. DFT starts from a learned potential's guess (PET-MAD or PET-OMat) where that lies near the starting structure, and from the starting structure too where the guess goes far. A few collinear magnetic orders are tried wherever a moment survives, and the relaxation keeps the starting symmetry unless such an order lowers it. All this is at 0 K, for perfectly ordered crystals, without zero-point energy, spin–orbit coupling, a Hubbard U or long-range dispersion forces. VASP gives the energies, forces and stresses, and our own optimiser moves the atoms and the cell, with the stress corrected for the finite cutoff."}, "caution": "Some of these results are doubtful; see the notes after them.", "values": {"volume_Å3_per_atom": 12.73, "density_g_per_cm3": 5.22, "formation_energy_eV_per_atom": -0.028, "band_gap_eV": 0.0, "magnetic_order": "antiferromagnetic", "net_spin_moment_μB_per_formula_unit": 0.0, "largest_atomic_spin_moment_μB": 2.14}, "structure": {"cell": {"a": 4.67}, "sites": [["Cr", "4a", 0.1111, 0.1111, 0.1111], ["Si", "4a", 0.4046, 0.4046, 0.4046]], "relaxed_in": "LAK", "starting_structure": "a measured one from the Crystallography Open Database", "before_relaxation": {"space_group": "P2_13", "cell": {"a": 4.62}, "sites": [["Cr", "4a", 0.114, 0.114, 0.114], ["Si", "4a", 0.404, 0.404, 0.404]]}}, "measured": ["Measured at an unlisted temperature: a = 4.620 Å (Arkiv foer Kemi, Mineralogi och Geologi, A 11, 1, 1934; COD 1010034). Cells that old were often given in kX units, and so may be 0.2% too short. The relaxed volume is 3.3% larger. In the measured cell, the relaxed fractional coordinates put every atom within 0.03 Å of its measured place."], "notes_on_the_results": {"notes": ["Relaxed CrSi: space group P2_13, 8 atoms in the primitive cell, 12.73 Å³ per atom, 5.22 g/cm³", "Neighbours: Cr has 7 Si (1 at 2.37, 3 at 2.46 and 3 at 2.60 Å) and 6 Cr at 2.87 Å. Si has 7 Cr (1 at 2.37, 3 at 2.46 and 3 at 2.60 Å). The shortest Si–Si distance is 2.89 Å.", "Formation energy: −0.028 eV per atom, from antiferromagnetic bcc Cr (space group Im-3m) and Si (space group Fd-3m).", "Magnetism: undecided, since the lowest states are too close to rank with confidence. One has a net moment of 0.6 μB per formula unit, and the results here are for another, which is antiferromagnetic, with no net moment. Spins are opposed in 1/3 of the Cr–Cr pairs at 2.87 Å. The moments within atomic spheres, whose radii are about 0.4 of each atom's shortest bond and so grow with it, are Cr ±2.14 and ±1.54; Si ±0.07 and ±0.04 μB.", "This is the lowest state found from 15 collinear starts. On the structure relaxed from parallel spins, rougher runs with fewer k-points give the states these energies in meV per Cr, by the share of Cr–Cr pairs that are opposed: this order (1/3 at 2.87 Å, 1/3 at 4.51 Å and 1/3 at 4.67 Å), −14.7; half at 2.87 Å, half at 4.51 Å and none at 4.67 Å, −9.2; half at 2.87 Å, half at 4.51 Å and all at 4.67 Å, −2.9; 1/3 at 2.87 Å, 2/3 at 4.51 Å and 2/3 at 4.67 Å, −0.9; parallel, 0. With each relaxed and with the full k-points, this state lies 30 meV per Cr below parallel spins. The list leaves out further states, from +7.2 up.", "By our own fit to the orders' energies, the couplings compete. So a non-collinear order, which this search leaves out, is likely to be lower.", "This order strains the crystal by up to 1.3% and shifts atoms by up to 0.05 Å, which is averaged out in the structure above.", "Band gap (LAK): none, as the valence and conduction bands overlap, by at least 0.60 eV. The density of states at the Fermi level, averaged over about 0.1 eV, is 0.28 per eV per atom."]}, "run_times": {"this_calculation": ["VASP, LAK single point, 10 runs (8 atoms): from 48 s (250 k-points, light settings) to 14 min (54 k-points, spin-polarised, light settings) on 4 vCPUs (AMD EPYC), summing to 32 min.", "VASP, LAK single point, 14 runs (spin-polarised): from 2.3 min (16 atoms, 5×5×5 k-mesh, light settings) to 11 min (16 atoms, 216 k-points) on 16 vCPUs, summing to 88 min.", "The learned potential PET-OMat, finite-difference Hessian to precondition DFT's relaxation, 7 runs: from 8 s (8 atoms) to 11 s (16 atoms) on 4 vCPUs (Intel Xeon), summing to 65 s.", "VASP, LAK relaxation, 6 runs (spin-polarised): from 4.3 min (8 atoms, 250 k-points, 5 steps) to 21 min (16 atoms, 120 k-points, 6 steps) on 16 vCPUs (AMD EPYC), summing to 80 min.", "VASP, LAK relaxation (16 atoms, 216 k-points, spin-polarised, 3 steps): 27 min on 32 vCPUs (AMD EPYC).", "VASP, LAK single point with band energies (16 atoms, 216 k-points, bands at 179 k-points, spin-polarised): 24 min on 32 vCPUs (AMD EPYC).", "Together these used 74 vCPU-hours."]}}